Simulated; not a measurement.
{"series": "A film of a tetragonal (P4mm) perovskite-type crystal (001), 17 cation planes thick, ending in BO₂, at the polar bulk's lattice, between Fe(001) electrodes", "what_changes": "the film", "about": "These values are gathered from the members' own records, and the series may have further members that aren't given here. A pair of members is compared in the methods that have both. The methods disagree on it if two put it in opposite orders, each by more than any stated margin, and it's otherwise too close to tell if one is within that margin. Signs are counted likewise. A percentage is null where the mean size is within the margin. Agreement between methods doesn't show that they're right.", "quantities": [{"quantity": "the electron barrier at the top electrode, with the polarisation pointing towards it, with HSE06's band edges, in eV", "methods_and_checks": ["Each is a shorted, periodic stack at 0 K, relaxed in r²SCAN+rVV10 in VASP from one domain, with interfaces that the learned potential PET-MAD proposed. The other methods are single points on that structure. The electrodes are strained onto the film, by amounts and in cells that can differ between members. An alloy is one ordered arrangement. A stack with an electrode of pure Fe, Co or Ni has collinear spin, and any other has no spin, even if it's magnetic. A barrier is the distance from the Fermi level to the film's band edge, extrapolated to its outermost cations along the straight line of the electrostatic potential at its middle's atoms, whose slope is the field. In a polar (001) fluorite that line is fitted with a tail from each face, which falls to 31% a plane, so its field is the one that the middle would have without the faces' distortions. The values with HSE06's edges are r²SCAN+rVV10's, moved by HSE06's shift of the edge in the film's bulk, so for one bulk their changes are r²SCAN+rVV10's own. These ideal interfaces miss our marks against measured ones, which are rough, oxidised and full of defects. Our 52 barriers with HSE06's edges are a mean of 0.6 eV (28%) off, counting three that we couldn't calculate as wholly wrong, and their changes between electrodes 0.47 eV (94%), with 71% of signs right. In GaN the Fermi level always came out too near the valence band, by up to 1.2 eV. In our own tests, HSE06 in the whole stack differed from its edges alone by a mean of 0.15 eV, and by up to 0.7 (25%). An electrode twice as thick moved two stacks' barriers by up to 0.07 eV (3%), and Quantum ESPRESSO matched VASP's PBEsol barriers to a mean of 0.01 eV (under 1%). Faces of nearly the same energy can have very different barriers, and the search can miss a lower one. Between HfO₂, Hf₀.₅Zr₀.₅O₂ and ZrO₂ on one electrode, beyond the usual shift between those films, 30% of the barriers differed by over 0.25 eV (14% of their mean), and the worst by 2.5 eV, which can reverse the change on switching. So such a difference may come from the face that was found, and not from the film or electrode."]}, {"quantity": "the electron barrier at the top electrode, with the polarisation pointing towards it, in eV", "methods_and_checks": ["Each is a shorted, periodic stack at 0 K, relaxed in r²SCAN+rVV10 in VASP from one domain, with interfaces that the learned potential PET-MAD proposed. The other methods are single points on that structure. The electrodes are strained onto the film, by amounts and in cells that can differ between members. An alloy is one ordered arrangement. A stack with an electrode of pure Fe, Co or Ni has collinear spin, and any other has no spin, even if it's magnetic. A barrier is the distance from the Fermi level to the film's band edge, extrapolated to its outermost cations along the straight line of the electrostatic potential at its middle's atoms, whose slope is the field. In a polar (001) fluorite that line is fitted with a tail from each face, which falls to 31% a plane, so its field is the one that the middle would have without the faces' distortions. These ideal interfaces miss our marks against measured ones, which are rough, oxidised and full of defects. Our 52 barriers with HSE06's edges are a mean of 0.6 eV (28%) off, counting three that we couldn't calculate as wholly wrong, and their changes between electrodes 0.47 eV (94%), with 71% of signs right. In GaN the Fermi level always came out too near the valence band, by up to 1.2 eV. In our own tests, HSE06 in the whole stack differed from its edges alone by a mean of 0.15 eV, and by up to 0.7 (25%). An electrode twice as thick moved two stacks' barriers by up to 0.07 eV (3%), and Quantum ESPRESSO matched VASP's PBEsol barriers to a mean of 0.01 eV (under 1%). Faces of nearly the same energy can have very different barriers, and the search can miss a lower one. Between HfO₂, Hf₀.₅Zr₀.₅O₂ and ZrO₂ on one electrode, beyond the usual shift between those films, 30% of the barriers differed by over 0.25 eV (14% of their mean), and the worst by 2.5 eV, which can reverse the change on switching. So such a difference may come from the face that was found, and not from the film or electrode."]}, {"quantity": "the electron barrier at the top electrode, with the polarisation pointing away from it, with HSE06's band edges, in eV", "methods_and_checks": ["Each is a shorted, periodic stack at 0 K, relaxed in r²SCAN+rVV10 in VASP from one domain, with interfaces that the learned potential PET-MAD proposed. The other methods are single points on that structure. The electrodes are strained onto the film, by amounts and in cells that can differ between members. An alloy is one ordered arrangement. A stack with an electrode of pure Fe, Co or Ni has collinear spin, and any other has no spin, even if it's magnetic. A barrier is the distance from the Fermi level to the film's band edge, extrapolated to its outermost cations along the straight line of the electrostatic potential at its middle's atoms, whose slope is the field. In a polar (001) fluorite that line is fitted with a tail from each face, which falls to 31% a plane, so its field is the one that the middle would have without the faces' distortions. The values with HSE06's edges are r²SCAN+rVV10's, moved by HSE06's shift of the edge in the film's bulk, so for one bulk their changes are r²SCAN+rVV10's own. These ideal interfaces miss our marks against measured ones, which are rough, oxidised and full of defects. Our 52 barriers with HSE06's edges are a mean of 0.6 eV (28%) off, counting three that we couldn't calculate as wholly wrong, and their changes between electrodes 0.47 eV (94%), with 71% of signs right. In GaN the Fermi level always came out too near the valence band, by up to 1.2 eV. In our own tests, HSE06 in the whole stack differed from its edges alone by a mean of 0.15 eV, and by up to 0.7 (25%). An electrode twice as thick moved two stacks' barriers by up to 0.07 eV (3%), and Quantum ESPRESSO matched VASP's PBEsol barriers to a mean of 0.01 eV (under 1%). Faces of nearly the same energy can have very different barriers, and the search can miss a lower one. Between HfO₂, Hf₀.₅Zr₀.₅O₂ and ZrO₂ on one electrode, beyond the usual shift between those films, 30% of the barriers differed by over 0.25 eV (14% of their mean), and the worst by 2.5 eV, which can reverse the change on switching. So such a difference may come from the face that was found, and not from the film or electrode."], "members": [{"member": "BaTiO₃", "note": "Its cell has 16 Å², with an electrode strained by up to 2%. It has doubts on the k-mesh and a barrier that electrons in the film probably pin. ", "HSE06's edges on r²SCAN+rVV10's line-up": 0.46}, {"member": "KNbO₃", "note": "Its cell has 16 Å², with an electrode strained by up to 2%. It has doubts on the k-mesh. ", "HSE06's edges on r²SCAN+rVV10's line-up": 0.64}, {"member": "PbTiO₃", "note": "Its cell has 15 Å², with an electrode strained by up to 4%. It has doubts on the k-mesh and a barrier that electrons in the film probably pin. "}]}, {"quantity": "the electron barrier at the top electrode, with the polarisation pointing away from it, in eV", "methods_and_checks": ["Each is a shorted, periodic stack at 0 K, relaxed in r²SCAN+rVV10 in VASP from one domain, with interfaces that the learned potential PET-MAD proposed. The other methods are single points on that structure. The electrodes are strained onto the film, by amounts and in cells that can differ between members. An alloy is one ordered arrangement. A stack with an electrode of pure Fe, Co or Ni has collinear spin, and any other has no spin, even if it's magnetic. A barrier is the distance from the Fermi level to the film's band edge, extrapolated to its outermost cations along the straight line of the electrostatic potential at its middle's atoms, whose slope is the field. In a polar (001) fluorite that line is fitted with a tail from each face, which falls to 31% a plane, so its field is the one that the middle would have without the faces' distortions. These ideal interfaces miss our marks against measured ones, which are rough, oxidised and full of defects. Our 52 barriers with HSE06's edges are a mean of 0.6 eV (28%) off, counting three that we couldn't calculate as wholly wrong, and their changes between electrodes 0.47 eV (94%), with 71% of signs right. In GaN the Fermi level always came out too near the valence band, by up to 1.2 eV. In our own tests, HSE06 in the whole stack differed from its edges alone by a mean of 0.15 eV, and by up to 0.7 (25%). An electrode twice as thick moved two stacks' barriers by up to 0.07 eV (3%), and Quantum ESPRESSO matched VASP's PBEsol barriers to a mean of 0.01 eV (under 1%). Faces of nearly the same energy can have very different barriers, and the search can miss a lower one. Between HfO₂, Hf₀.₅Zr₀.₅O₂ and ZrO₂ on one electrode, beyond the usual shift between those films, 30% of the barriers differed by over 0.25 eV (14% of their mean), and the worst by 2.5 eV, which can reverse the change on switching. So such a difference may come from the face that was found, and not from the film or electrode."], "members": [{"member": "BaTiO₃", "note": "Its cell has 16 Å², with an electrode strained by up to 2%. It has doubts on the k-mesh and a barrier that electrons in the film probably pin. ", "r²SCAN+rVV10": 0.07, "PBEsol": 0.06, "LDA": 0.05, "RPBE": 0.07}, {"member": "KNbO₃", "note": "Its cell has 16 Å², with an electrode strained by up to 2%. It has doubts on the k-mesh. ", "r²SCAN+rVV10": 0.41, "PBEsol": 0.21, "LDA": 0.19}, {"member": "PbTiO₃", "note": "Its cell has 15 Å², with an electrode strained by up to 4%. It has doubts on the k-mesh and a barrier that electrons in the film probably pin. ", "r²SCAN+rVV10": 0.15, "PBEsol": 0.16, "LDA": 0.17, "RPBE": 0.17}]}, {"quantity": "the upward polarisation in the film's middle, as a share of the bulk's at the same strain, after relaxing from the upward state", "methods_and_checks": ["Each is a shorted, periodic stack at 0 K, relaxed in r²SCAN+rVV10 in VASP from one domain, with interfaces that the learned potential PET-MAD proposed. The other methods are single points on that structure. The electrodes are strained onto the film, by amounts and in cells that can differ between members. An alloy is one ordered arrangement. A stack with an electrode of pure Fe, Co or Ni has collinear spin, and any other has no spin, even if it's magnetic. The barriers' changes on switching also miss our mark. Eight are a mean of 0.7 eV (130%) from measured ones, which is worse than guessing no change. SrRuO₃'s screening length on BaTiO₃ is 2.1 and 3.4 times two measured ones. An electrode twice as thick moved two stacks' changes by 0.05 eV (14 and 10%). Faces of nearly the same energy can have very different barriers, and the search can miss a lower one. Between HfO₂, Hf₀.₅Zr₀.₅O₂ and ZrO₂ on one electrode, beyond the usual shift between those films, 30% of the barriers differed by over 0.25 eV (14% of their mean), and the worst by 2.5 eV, which can reverse the change on switching. So such a difference may come from the face that was found, and not from the film or electrode."], "members": [{"member": "BaTiO₃", "note": "Its cell has 16 Å², with an electrode strained by up to 2%. It has doubts on the k-mesh and a barrier that electrons in the film probably pin. ", "r²SCAN+rVV10": 0.9}, {"member": "KNbO₃", "note": "Its cell has 16 Å², with an electrode strained by up to 2%. It has doubts on the k-mesh. ", "r²SCAN+rVV10": 0.61}, {"member": "PbTiO₃", "note": "Its cell has 15 Å², with an electrode strained by up to 4%. It has doubts on the k-mesh and a barrier that electrons in the film probably pin. ", "r²SCAN+rVV10": 0.91}]}, {"quantity": "the top electrode's electron barrier with the polarisation pointing away from it, less that with it pointing towards it, in eV", "methods_and_checks": ["Each is a shorted, periodic stack at 0 K, relaxed in r²SCAN+rVV10 in VASP from one domain, with interfaces that the learned potential PET-MAD proposed. The other methods are single points on that structure. The electrodes are strained onto the film, by amounts and in cells that can differ between members. An alloy is one ordered arrangement. A stack with an electrode of pure Fe, Co or Ni has collinear spin, and any other has no spin, even if it's magnetic. A barrier is the distance from the Fermi level to the film's band edge, extrapolated to its outermost cations along the straight line of the electrostatic potential at its middle's atoms, whose slope is the field. In a polar (001) fluorite that line is fitted with a tail from each face, which falls to 31% a plane, so its field is the one that the middle would have without the faces' distortions. A cubic electrode on a perovskite starts from one registry in both polarities, and otherwise each polarity has its own lowest interfaces. A change in their bonding can outweigh the imperfect screening, and reverse the sign. The barriers' changes on switching also miss our mark. Eight are a mean of 0.7 eV (130%) from measured ones, which is worse than guessing no change. SrRuO₃'s screening length on BaTiO₃ is 2.1 and 3.4 times two measured ones. An electrode twice as thick moved two stacks' changes by 0.05 eV (14 and 10%). Faces of nearly the same energy can have very different barriers, and the search can miss a lower one. Between HfO₂, Hf₀.₅Zr₀.₅O₂ and ZrO₂ on one electrode, beyond the usual shift between those films, 30% of the barriers differed by over 0.25 eV (14% of their mean), and the worst by 2.5 eV, which can reverse the change on switching. So such a difference may come from the face that was found, and not from the film or electrode."]}, {"quantity": "the top electrode's effective screening length, in Å", "methods_and_checks": ["Each is a shorted, periodic stack at 0 K, relaxed in r²SCAN+rVV10 in VASP from one domain, with interfaces that the learned potential PET-MAD proposed. The other methods are single points on that structure. The electrodes are strained onto the film, by amounts and in cells that can differ between members. An alloy is one ordered arrangement. A stack with an electrode of pure Fe, Co or Ni has collinear spin, and any other has no spin, even if it's magnetic. A barrier is the distance from the Fermi level to the film's band edge, extrapolated to its outermost cations along the straight line of the electrostatic potential at its middle's atoms, whose slope is the field. In a polar (001) fluorite that line is fitted with a tail from each face, which falls to 31% a plane, so its field is the one that the middle would have without the faces' distortions. The effective screening length is ε₀ times the barrier's change on switching, over the displacement field's. A cubic electrode on a perovskite starts from one registry in both polarities, and otherwise each polarity has its own lowest interfaces. A change in their bonding can outweigh the imperfect screening, and reverse the sign. The barriers' changes on switching also miss our mark. Eight are a mean of 0.7 eV (130%) from measured ones, which is worse than guessing no change. SrRuO₃'s screening length on BaTiO₃ is 2.1 and 3.4 times two measured ones. An electrode twice as thick moved two stacks' changes by 0.05 eV (14 and 10%). Faces of nearly the same energy can have very different barriers, and the search can miss a lower one. Between HfO₂, Hf₀.₅Zr₀.₅O₂ and ZrO₂ on one electrode, beyond the usual shift between those films, 30% of the barriers differed by over 0.25 eV (14% of their mean), and the worst by 2.5 eV, which can reverse the change on switching. So such a difference may come from the face that was found, and not from the film or electrode."]}, {"quantity": "the field along the polarisation, in MV/cm", "methods_and_checks": ["Each is a shorted, periodic stack at 0 K, relaxed in r²SCAN+rVV10 in VASP from one domain, with interfaces that the learned potential PET-MAD proposed. The other methods are single points on that structure. The electrodes are strained onto the film, by amounts and in cells that can differ between members. An alloy is one ordered arrangement. A stack with an electrode of pure Fe, Co or Ni has collinear spin, and any other has no spin, even if it's magnetic. A barrier is the distance from the Fermi level to the film's band edge, extrapolated to its outermost cations along the straight line of the electrostatic potential at its middle's atoms, whose slope is the field. In a polar (001) fluorite that line is fitted with a tail from each face, which falls to 31% a plane, so its field is the one that the middle would have without the faces' distortions. A cubic electrode on a perovskite starts from one registry in both polarities, and otherwise each polarity has its own lowest interfaces. A change in their bonding can outweigh the imperfect screening, and reverse the sign. The barriers' changes on switching also miss our mark. Eight are a mean of 0.7 eV (130%) from measured ones, which is worse than guessing no change. SrRuO₃'s screening length on BaTiO₃ is 2.1 and 3.4 times two measured ones. An electrode twice as thick moved two stacks' changes by 0.05 eV (14 and 10%). Faces of nearly the same energy can have very different barriers, and the search can miss a lower one. Between HfO₂, Hf₀.₅Zr₀.₅O₂ and ZrO₂ on one electrode, beyond the usual shift between those films, 30% of the barriers differed by over 0.25 eV (14% of their mean), and the worst by 2.5 eV, which can reverse the change on switching. So such a difference may come from the face that was found, and not from the film or electrode."]}]}